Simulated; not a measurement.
{"formula": "Ba2W3O10", "space_group": "C2/m", "property": "infrared spectrum", "method": {"name": "r²SCAN+U (U = 3 eV on W), from the harmonic vibrations at Γ and the Born charges, with those charges from Berry phases, and with the electronic permittivity in HSE06", "program": "dft", "known_error": "In our tests of r²SCAN on 200 measured infrared and Raman lines of 41 crystals, half of the frequencies were within 1.6% and nine in ten within 7%, soft ones worst, but no intensity was compared with a measurement; none of those tests was on a magnet."}, "notes": ["In our tests HSE06's electronic permittivity was 5% below the measured one in MnO, and 7 to 25% below PBEsol+U's in four oxides.", "By symmetry, the optical modes are 24Ag + 18Bg, seen in Raman spectra alone; and 18Au + 27Bu, seen in infrared spectra alone.", "Only a few kinds of bond are examined in naming a mode's motion, so it may also stretch others.", "The magnetic order has less symmetry than the atoms, and the modes are averaged over its domains, so any splitting that it causes is left out.", "The lines are at their harmonic, transverse frequencies. Stability away from Γ wasn't calculated. Intensities are areas, averaged over directions and for a mole of the formula as it's written. A relative one has the largest as 100, and is null where symmetry forbids the line. Brackets give the direction of the field that is absorbed. Only the main shares of the kinetic energy are given.", "The values leave out spin–orbit coupling.", "The remaining notes are on the crystal's structure and ground state.", "The gap in r²SCAN+U may be too narrow, but a U on Mo or W can also open a gap in a crystal that is really a metal.", "The magnetic orders were compared without spin–orbit coupling, which is strong on W, and can change which is lowest.", "r²SCAN+U can choose the wrong magnetic order, or give one to a crystal that really has none.", "A U can give moments to a compound with one d electron that really has none, as it does the metal SrVO₃, and VO₂, whose ions really pair."], "caution": "Some of these results are doubtful; see the notes after them.", "values": {"infrared_active_lines": 45, "strongest_line_cm-1": 150, "its_intensity_km_per_mol": 2598, "total_intensity_km_per_mol": 19183, "highest_polar_longitudinal_frequency_cm-1": 900, "lines": [{"frequency_cm-1": 60, "symmetry": "Bg", "relative_intensity": null, "raman_active": true, "kinetic_energy": "Ba 58%, W 39%"}, {"frequency_cm-1": 66, "symmetry": "Bu (⊥ b)", "relative_intensity": 1, "raman_active": false, "kinetic_energy": "Ba 49%, W 45%"}, {"frequency_cm-1": 67, "symmetry": "Au (∥ b)", "relative_intensity": 3, "raman_active": false, "kinetic_energy": "Ba 59%, O 29%"}, {"frequency_cm-1": 72, "symmetry": "Ag", "relative_intensity": null, "raman_active": true, "kinetic_energy": "Ba 70%, W 28%"}, {"frequency_cm-1": 76, "symmetry": "Bu (⊥ b)", "relative_intensity": 5, "raman_active": false, "kinetic_energy": "Ba 67%, W 17%, O 16%"}, {"frequency_cm-1": 84, "symmetry": "Ag", "relative_intensity": null, "raman_active": true, "kinetic_energy": "Ba 94%"}, {"frequency_cm-1": 87, "symmetry": "Bg", "relative_intensity": null, "raman_active": true, "kinetic_energy": "Ba 88%"}, {"frequency_cm-1": 87, "symmetry": "Bu (⊥ b)", "relative_intensity": 0, "raman_active": false, "kinetic_energy": "Ba 64%, W 33%"}, {"frequency_cm-1": 88, "symmetry": "Au (∥ b)", "relative_intensity": 0, "raman_active": false, "kinetic_energy": "Ba 52%, W 40%"}, {"frequency_cm-1": 91, "symmetry": "Ag", "relative_intensity": null, "raman_active": true, "kinetic_energy": "Ba 86%"}, {"frequency_cm-1": 100, "symmetry": "Bu (⊥ b)", "relative_intensity": 5, "raman_active": false, "kinetic_energy": "Ba 42%, W 30%, O 28%"}, {"frequency_cm-1": 101, "symmetry": "Bu (⊥ b)", "relative_intensity": 19, "raman_active": false, "kinetic_energy": "Ba 66%, W 21%"}, {"frequency_cm-1": 103, "symmetry": "Au (∥ b)", "relative_intensity": 0, "raman_active": false, "kinetic_energy": "O 57%, Ba 27%, W 16%"}, {"frequency_cm-1": 108, "symmetry": "Au (∥ b)", "relative_intensity": 0, "raman_active": false, "kinetic_energy": "W 73%, O 26%"}, {"frequency_cm-1": 112, "symmetry": "Ag", "relative_intensity": null, "raman_active": true, "kinetic_energy": "W 51%, Ba 44%"}, {"frequency_cm-1": 120, "symmetry": "Ag", "relative_intensity": null, "raman_active": true, "kinetic_energy": "Ba 89%"}, {"frequency_cm-1": 123, "symmetry": "Bg", "relative_intensity": null, "raman_active": true, "kinetic_energy": "W 76%, Ba 20%"}, {"frequency_cm-1": 125, "symmetry": "Bu (⊥ b)", "relative_intensity": 11, "raman_active": false, "kinetic_energy": "Ba 38%, W 32%, O 30%"}, {"frequency_cm-1": 126, "symmetry": "Bg", "relative_intensity": null, "raman_active": true, "kinetic_energy": "W 56%, O 23%, Ba 21%"}, {"frequency_cm-1": 133, "symmetry": "Au (∥ b)", "relative_intensity": 20, "raman_active": false, "kinetic_energy": "W 38%, O 34%, Ba 29%"}, {"frequency_cm-1": 146, "symmetry": "Bg", "relative_intensity": null, "raman_active": true, "kinetic_energy": "O 80%, W 15%"}, {"frequency_cm-1": 150, "symmetry": "Bu (⊥ b)", "relative_intensity": 100, "raman_active": false, "kinetic_energy": "O 58%, W 36%"}, {"frequency_cm-1": 161, "symmetry": "Ag", "relative_intensity": null, "raman_active": true, "kinetic_energy": "O 54%, W 41%"}, {"frequency_cm-1": 161, "symmetry": "Bg", "relative_intensity": null, "raman_active": true, "kinetic_energy": "W 86%"}, {"frequency_cm-1": 163, "symmetry": "Bu (⊥ b)", "relative_intensity": 0, "raman_active": false, "kinetic_energy": "W 50%, O 45%"}, {"frequency_cm-1": 176, "symmetry": "Ag", "relative_intensity": null, "raman_active": true, "kinetic_energy": "W 57%, O 38%"}, {"frequency_cm-1": 181, "symmetry": "Bg", "relative_intensity": null, "raman_active": true, "kinetic_energy": "O 59%, W 39%"}, {"frequency_cm-1": 192, "symmetry": "Bu (⊥ b)", "relative_intensity": 4, "raman_active": false, "kinetic_energy": "W 56%, O 42%"}, {"frequency_cm-1": 199, "symmetry": "Bg", "relative_intensity": null, "raman_active": true, "kinetic_energy": "O 67%, W 30%"}, {"frequency_cm-1": 199, "symmetry": "Ag", "relative_intensity": null, "raman_active": true, "kinetic_energy": "W 75%, O 22%"}, {"frequency_cm-1": 202, "symmetry": "Bu (⊥ b)", "relative_intensity": 10, "raman_active": false, "kinetic_energy": "W 59%, O 41%"}, {"frequency_cm-1": 203, "symmetry": "Au (∥ b)", "relative_intensity": 1, "raman_active": false, "kinetic_energy": "O 93%"}, {"frequency_cm-1": 205, "symmetry": "Bu (⊥ b)", "relative_intensity": 48, "raman_active": false, "kinetic_energy": "O 83%, W 15%"}, {"frequency_cm-1": 215, "symmetry": "Ag", "relative_intensity": null, "raman_active": true, "kinetic_energy": "W 67%, O 30%"}, {"frequency_cm-1": 225, "symmetry": "Au (∥ b)", "relative_intensity": 0, "raman_active": false, "kinetic_energy": "O 91%"}, {"frequency_cm-1": 232, "symmetry": "Au (∥ b)", "relative_intensity": 3, "raman_active": false, "kinetic_energy": "O 93%"}, {"frequency_cm-1": 233, "symmetry": "Ag", "relative_intensity": null, "raman_active": true, "kinetic_energy": "O 54%, W 46%"}, {"frequency_cm-1": 234, "symmetry": "Bg", "relative_intensity": null, "raman_active": true, "kinetic_energy": "O 88%"}, {"frequency_cm-1": 242, "symmetry": "Ag", "relative_intensity": null, "raman_active": true, "kinetic_energy": "W 57%, O 43%"}, {"frequency_cm-1": 250, "symmetry": "Bg", "relative_intensity": null, "raman_active": true, "kinetic_energy": "O 93%"}, {"frequency_cm-1": 269, "symmetry": "Ag", "relative_intensity": null, "raman_active": true, "kinetic_energy": "O 93%"}, {"frequency_cm-1": 273, "symmetry": "Bu (⊥ b)", "relative_intensity": 10, "raman_active": false, "kinetic_energy": "O 94%"}, {"frequency_cm-1": 276, "symmetry": "Bu (⊥ b)", "relative_intensity": 23, "raman_active": false, "kinetic_energy": "O 95%"}, {"frequency_cm-1": 297, "symmetry": "Au (∥ b)", "relative_intensity": 5, "raman_active": false, "kinetic_energy": "O 98%"}, {"frequency_cm-1": 305, "symmetry": "Bu (⊥ b)", "relative_intensity": 15, "raman_active": false, "kinetic_energy": "O 84%, W 15%"}, {"frequency_cm-1": 307, "symmetry": "Bg", "relative_intensity": null, "raman_active": true, "kinetic_energy": "O 99%"}, {"frequency_cm-1": 312, "symmetry": "Ag", "relative_intensity": null, "raman_active": true, "kinetic_energy": "O 92%"}, {"frequency_cm-1": 318, "symmetry": "Au (∥ b)", "relative_intensity": 11, "raman_active": false, "kinetic_energy": "O 95%"}, {"frequency_cm-1": 334, "symmetry": "Ag", "relative_intensity": null, "raman_active": true, "kinetic_energy": "O 96%"}, {"frequency_cm-1": 337, "symmetry": "Bu (⊥ b)", "relative_intensity": 8, "raman_active": false, "kinetic_energy": "O 91%"}, {"frequency_cm-1": 357, "symmetry": "Bg", "relative_intensity": null, "raman_active": true, "kinetic_energy": "O 97%"}, {"frequency_cm-1": 358, "symmetry": "Au (∥ b)", "relative_intensity": 32, "raman_active": false, "kinetic_energy": "O 89%"}, {"frequency_cm-1": 368, "symmetry": "Bg", "relative_intensity": null, "raman_active": true, "kinetic_energy": "O 79%, W 20%"}, {"frequency_cm-1": 368, "symmetry": "Ag", "relative_intensity": null, "raman_active": true, "kinetic_energy": "O 94%"}, {"frequency_cm-1": 385, "symmetry": "Bu (⊥ b)", "relative_intensity": 3, "raman_active": false, "kinetic_energy": "O 90%"}, {"frequency_cm-1": 397, "symmetry": "Bu (⊥ b)", "relative_intensity": 0, "raman_active": false, "kinetic_energy": "O 87%"}, {"frequency_cm-1": 408, "symmetry": "Au (∥ b)", "relative_intensity": 9, "raman_active": false, "kinetic_energy": "O 96%", "motion": "stretches W–O"}, {"frequency_cm-1": 410, "symmetry": "Ag", "relative_intensity": null, "raman_active": true, "kinetic_energy": "O 96%"}, {"frequency_cm-1": 417, "symmetry": "Au (∥ b)", "relative_intensity": 10, "raman_active": false, "kinetic_energy": "O 92%"}, {"frequency_cm-1": 421, "symmetry": "Bu (⊥ b)", "relative_intensity": 0, "raman_active": false, "kinetic_energy": "O 92%"}, {"frequency_cm-1": 428, "symmetry": "Ag", "relative_intensity": null, "raman_active": true, "kinetic_energy": "O 97%"}, {"frequency_cm-1": 442, "symmetry": "Bu (⊥ b)", "relative_intensity": 4, "raman_active": false, "kinetic_energy": "O 99%"}, {"frequency_cm-1": 442, "symmetry": "Au (∥ b)", "relative_intensity": 7, "raman_active": false, "kinetic_energy": "O 97%", "motion": "stretches W–O"}, {"frequency_cm-1": 454, "symmetry": "Bg", "relative_intensity": null, "raman_active": true, "kinetic_energy": "O 100%", "motion": "stretches W–O"}, {"frequency_cm-1": 517, "symmetry": "Bu (⊥ b)", "relative_intensity": 10, "raman_active": false, "kinetic_energy": "O 98%", "motion": "stretches W–O"}, {"frequency_cm-1": 525, "symmetry": "Bg", "relative_intensity": null, "raman_active": true, "kinetic_energy": "O 100%", "motion": "stretches W–O"}, {"frequency_cm-1": 548, "symmetry": "Bg", "relative_intensity": null, "raman_active": true, "kinetic_energy": "O 99%", "motion": "stretches W–O"}, {"frequency_cm-1": 556, "symmetry": "Ag", "relative_intensity": null, "raman_active": true, "kinetic_energy": "O 95%", "motion": "stretches W–O"}, {"frequency_cm-1": 570, "symmetry": "Au (∥ b)", "relative_intensity": 44, "raman_active": false, "kinetic_energy": "O 97%", "motion": "stretches W–O"}, {"frequency_cm-1": 577, "symmetry": "Bu (⊥ b)", "relative_intensity": 69, "raman_active": false, "kinetic_energy": "O 95%", "motion": "stretches W–O"}, {"frequency_cm-1": 580, "symmetry": "Bu (⊥ b)", "relative_intensity": 24, "raman_active": false, "kinetic_energy": "O 94%", "motion": "stretches W–O"}, {"frequency_cm-1": 584, "symmetry": "Ag", "relative_intensity": null, "raman_active": true, "kinetic_energy": "O 98%", "motion": "stretches W–O"}, {"frequency_cm-1": 594, "symmetry": "Bu (⊥ b)", "relative_intensity": 97, "raman_active": false, "kinetic_energy": "O 98%", "motion": "stretches W–O"}, {"frequency_cm-1": 608, "symmetry": "Ag", "relative_intensity": null, "raman_active": true, "kinetic_energy": "O 95%", "motion": "stretches W–O"}, {"frequency_cm-1": 644, "symmetry": "Bg", "relative_intensity": null, "raman_active": true, "kinetic_energy": "O 95%", "motion": "stretches W–O"}, {"frequency_cm-1": 668, "symmetry": "Au (∥ b)", "relative_intensity": 18, "raman_active": false, "kinetic_energy": "O 99%", "motion": "stretches W–O"}, {"frequency_cm-1": 677, "symmetry": "Ag", "relative_intensity": null, "raman_active": true, "kinetic_energy": "O 96%", "motion": "stretches W–O"}, {"frequency_cm-1": 688, "symmetry": "Bu (⊥ b)", "relative_intensity": 31, "raman_active": false, "kinetic_energy": "O 94%", "motion": "stretches W–O"}, {"frequency_cm-1": 742, "symmetry": "Bu (⊥ b)", "relative_intensity": 23, "raman_active": false, "kinetic_energy": "O 94%", "motion": "stretches W–O"}, {"frequency_cm-1": 772, "symmetry": "Au (∥ b)", "relative_intensity": 41, "raman_active": false, "kinetic_energy": "O 91%", "motion": "stretches W–O"}, {"frequency_cm-1": 774, "symmetry": "Bg", "relative_intensity": null, "raman_active": true, "kinetic_energy": "O 93%", "motion": "stretches W–O"}, {"frequency_cm-1": 802, "symmetry": "Au (∥ b)", "relative_intensity": 0, "raman_active": false, "kinetic_energy": "O 100%", "motion": "stretches W–O"}, {"frequency_cm-1": 824, "symmetry": "Ag", "relative_intensity": null, "raman_active": true, "kinetic_energy": "O 98%", "motion": "stretches W–O"}, {"frequency_cm-1": 857, "symmetry": "Bu (⊥ b)", "relative_intensity": 6, "raman_active": false, "kinetic_energy": "O 97%", "motion": "stretches W–O"}, {"frequency_cm-1": 879, "symmetry": "Ag", "relative_intensity": null, "raman_active": true, "kinetic_energy": "O 97%", "motion": "stretches W–O"}, {"frequency_cm-1": 895, "symmetry": "Bu (⊥ b)", "relative_intensity": 5, "raman_active": false, "kinetic_energy": "O 99%", "motion": "stretches W–O"}, {"frequency_cm-1": 901, "symmetry": "Ag", "relative_intensity": null, "raman_active": true, "kinetic_energy": "O 97%", "motion": "stretches W–O"}]}, "structure": {"cell": {"a": 18.548, "b": 6.134, "c": 7.816, "beta": 113.06}, "sites": [["Ba", "4i", 0.1084, 0, 0.7188], ["Ba", "4i", 0.2092, 0, 0.3151], ["W", "4g", 0, 0.247, 0], ["W", "4i", 0.3153, 0, 0.9794], ["W", "4i", 0.4187, 0, 0.5289], ["O", "4e", 0.25, 0.25, 0], ["O", "4h", 0, 0.2979, 0.5], ["O", "4i", 0.0227, 0, 0.1751], ["O", "4i", 0.2703, 0, 0.7314], ["O", "4i", 0.3684, 0, 0.2528], ["O", "4i", 0.473, 0, 0.7996], ["O", "8j", 0.1039, 0.2701, 0.0191], ["O", "8j", 0.143, 0.2722, 0.4763]], "relaxed_in": "r²SCAN+U (U = 3 eV on W)", "starting_structure": "a calculated one from the Alexandria database"}, "ground_state": {"method": "r²SCAN+U", "program": "dft", "energy_above_hull_meV_per_atom": 41, "magnetic_order": "antiferromagnetic"}, "notes_on_the_results": {"notes": ["The second strongest line, at 594 cm⁻¹, is 97% as strong as the strongest, so a small error could make them change places.", "The Born charges, as means over directions and each element's atoms, are 3.00 for Ba, 6.60 for W and −2.58 for O. A line's dipole needn't follow from the mean Born charges, since their principal values run from 4.03 to 9.11 for W and from −6.29 to −0.99 for O.", "The remaining notes are on the crystal's structure and ground state.", "A U works against bonds between atoms of Mo or W, and favours moments in their place. In this crystal, atoms of Mo or W have moments, and their polyhedra share edges or faces. Not all such neighbours really bond. But if these do, their moments, their couplings and the gap may be false, and a form with shorter bonds may be more stable. An oxide may also seem much more stable than it is: of 36 with such moments, the U lowered the energy above the hull in 28, and by over 100 meV per atom in 11."]}, "run_times": {"this_property": ["r²SCAN+U finite-difference Γ-point phonons with their ground state (30 atoms, 72 k-points, spin-polarised): 89 min on 16 vCPUs (AMD EPYC).", "r²SCAN+U single point with Berry-phase polarisation, 91 runs (30 atoms, 120 k-points, spin-polarised): 81 s to 3.5 min each on 16 vCPUs, summing to 2.5 h.", "HSE06 single point (30 atoms, 36 k-points, spin-polarised): 57 min on 16 vCPUs (AMD EPYC).", "HSE06 DFPT permittivity and Born charges with their ground state (30 atoms, 36 k-points, further k-points of its own for the field's response, spin-polarised): 1.9 h on 32 vCPUs (AMD EPYC).", "Together these used 140 vCPU-hours."]}}